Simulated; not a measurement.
{"formula": "GaAl3N4", "space_group": "Pm", "property": "spin–orbit splittings at the band edges", "method": {"name": "r²SCAN with spin–orbit coupling", "program": "dft", "known_error": "In our tests on 11 semiconductors with no atom heavier than tellurium, r²SCAN's split-off energies were typically 5% under the measured ones (in Carrier and Wei, arXiv:cond-mat/0403409), while its gaps are usually too narrow, and its spin splittings have had only one test against measurement (Sakano et al., arXiv:1205.3005)."}, "notes": ["The bands, and so the gap, were made self-consistent with spin–orbit coupling, with no atom moved.", "Coordinates of k are in the reciprocal axes of the conventional cell.", "The remaining notes are on the crystal's structure and ground state.", "The gap in r²SCAN is typically 20 to 30% too narrow, by our tests."], "structure": {"cell": {"a": 5.038, "b": 3.125, "c": 5.41, "beta": 90.04}, "sites": [["Ga", "1a", 0, 0, 0], ["Al", "1a", 0.4985, 0, 0.3346], ["Al", "1b", 0.4988, 0.5, 0.8313], ["Al", "1b", 0.9993, 0.5, 0.4989], ["N", "1a", 0.3889, 0, 0.9999], ["N", "1a", 0.8762, 0, 0.3403], ["N", "1b", 0.3769, 0.5, 0.4991], ["N", "1b", 0.8742, 0.5, 0.8255]], "relaxed_in": "r²SCAN", "starting_structure": "a calculated one from the Materials Project"}, "values": {"r²SCAN_gap_without_the_coupling_eV": 4.15, "r²SCAN_gap_with_the_coupling_eV": 4.14, "valence_top_at": "near k = (0, 0.01, 0)", "conduction_bottom_at": "Γ", "valence_spin_splitting_meV": 8, "valence_spin_splitting_coefficient_α_eV_Å": 0.24, "conduction_spin_splitting_meV": 0, "conduction_spin_splitting_coefficient_α_eV_Å": "under 0.05"}, "measured": ["Measured on Al3GaN4 (alloy, P63mc): band gap 5.2 eV (film, doped, 295 K, photoluminescence).", "Measured on Al0.75Ga0.25N (alloy, wurtzite, P63mc): band gap 5.25 eV (film, 300 K, deep-UV photoluminescence)."], "ground_state": {"method": "r²SCAN", "program": "dft", "energy_above_hull_meV_per_atom": 4, "magnetic_order": "none"}, "notes_on_the_results": {"notes": ["Without the coupling, the valence edge at Γ has three levels within 91 meV. With it, the second pair of levels there lies 12 meV lower than the first, and the third 96 meV lower. The closest fit to one threefold level has a split-off energy of 18 meV. That doesn't count as a value, since unrelated levels can fit so small an energy by chance.", "Without the coupling, the conduction edge isn't a threefold level that lies clear of the other bands, so it gets no split-off energy.", "Spins at the valence edge: the band's two branches lie 8.0 meV apart. The edge lies 0.016 Å⁻¹ from Γ, where time reversal makes them meet, and 1.9 meV higher than the band there. Near Γ they part by 2αk, with a linear coefficient α of 0.24 eV Å along [0 1 0] and next to nothing across it. The spins keep mostly to one axis, roughly along [1 0 3]. Their component along it makes up 100% of their squared length, with each direction of k weighted by its splitting squared.", "Spins at the conduction edge: the band's two branches lie within 1 meV of each other. Near Γ they have no splitting that is linear in k, or one with a coefficient under 0.05 eV Å."]}, "run_times": {"this_property": ["r²SCAN+SOC single point with band energies (8 atoms, 108 k-points, with a search for the band edges): 22 s on 16 vCPUs (AMD EPYC)."]}}